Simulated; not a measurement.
{"formula": "La2MnPt4Ga3", "space_group": "P-4m2", "property": "plasma frequency and Fermi velocity", "method": {"name": "r²SCAN", "program": "The DFT code and BoltzTraP2 26.3.1", "known_error": "In our tests on 28 metals, its plasma frequencies missed the measured ones by 13% in the median and were mostly too high, most of all in the magnets Fe and FeSn, at 1.7 and 2.6 times the measured."}, "notes": ["BoltzTraP2 interpolated the bands from 2669 irreducible k-points. The sums over the Fermi surface are at 300 K, without spin–orbit coupling. The plasma frequency is Drude's, unscreened. All electrons are taken to have one mean free path λ, which isn't calculated. Correlations that make electrons heavier are left out.", "These are the figures of the magnetic order that is given, and can change much with that order.", "The remaining notes are on the crystal's structure and ground state.", "r²SCAN can give a metal moments that are too large, or that the real one lacks, and can choose the wrong order."], "structure": {"cell": {"a": 4.227, "c": 10.912}, "sites": [["La", "2g", 0, 0.5, 0.2503], ["Mn", "1a", 0, 0, 0], ["Pt", "1c", 0.5, 0.5, 0.5], ["Pt", "1d", 0, 0, 0.5], ["Pt", "2g", 0, 0.5, 0.8607], ["Ga", "1b", 0.5, 0.5, 0], ["Ga", "2g", 0, 0.5, 0.6289]], "relaxed_in": "r²SCAN", "starting_structure": "a calculated one from the Alexandria database"}, "values": {"plasma_frequency_eV": 2.64, "rms_fermi_velocity_1e5_m_per_s": 2.89, "resistivity_times_mean_free_path_1e-16_ohm_m2": 22.8, "lowest_plasma_frequency_eV": 2.25, "highest_plasma_frequency_eV": 2.82, "resistivity_times_mean_free_path_along_best_axis_1e-16_ohm_m2": 20.7, "resistivity_times_mean_free_path_along_worst_axis_1e-16_ohm_m2": 28.8}, "ground_state": {"method": "r²SCAN", "program": "dft", "energy_above_hull_meV_per_atom": 25, "magnetic_order": "antiferromagnetic"}, "notes_on_the_results": {"notes": ["The plasma frequency is 2.82 eV in the ab plane and 2.25 along c, with a root mean square of 2.64. On their own k-mesh, these sums have 0.63 states per eV and atom at the Fermi level.", "The resistivity times λ is 20.7 × 10⁻¹⁶ Ω m² in the ab plane and 28.8 along c, with a harmonic mean of 22.8."]}, "run_times": {"this_property": ["r²SCAN single point with band energies, 20 runs (20 atoms, 243 k-points, spin-polarised): from 45 s (bands at 30 k-points) to 4.9 min (bands at 320 k-points) on 16 vCPUs (AMD EPYC), summing to 71 min.", "BoltzTraP2, band interpolation and Boltzmann transport, 6 runs (20 atoms): from 5 s (20 bands, 30 irreducible k-points) to 57 s (22 bands, 2,669 irreducible k-points) on 4 vCPUs, summing to 90 s.", "Together these used 19 vCPU-hours."]}}